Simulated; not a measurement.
{"formula": "ThOS", "space_group": "P4/nmm", "property": "relaxed structure and ground state", "method": {"name": "r²SCAN", "program": "VASP 6.6.1", "in_general": "The crystal is relaxed with density functional theory in VASP, a plane-wave PAW code, using r²SCAN, a meta-GGA functional, with spin. DFT starts from a learned potential's guess (PET-MAD or PET-OMat) where that lies near the starting structure, and from the starting structure too where the guess goes far. A few collinear magnetic orders are tried wherever a moment survives, and the relaxation keeps the starting symmetry unless such an order lowers it. All this is at 0 K, for perfectly ordered crystals, without zero-point energy, spin–orbit coupling, a Hubbard U or long-range dispersion forces. VASP gives the energies, forces and stresses, and our own optimiser moves the atoms and the cell, with the stress corrected for the finite cutoff."}, "notes": ["Thorium has no stable isotope, so this crystal is radioactive."], "structure": {"origin_choice": 2, "cell": {"a": 3.977, "c": 6.775}, "sites": [["Th", "2c", 0.25, 0.25, 0.1996], ["O", "2a", 0.75, 0.25, 0], ["S", "2c", 0.25, 0.25, 0.6392]], "relaxed_in": "r²SCAN", "starting_structure": "a measured one from the Crystallography Open Database", "before_relaxation": {"space_group": "P4/nmm", "origin_choice": 2, "cell": {"a": 3.958, "c": 6.747}, "sites": [["Th", "2c", 0.25, 0.25, 0.2008], ["O", "2a", 0.75, 0.25, 0], ["S", "2c", 0.25, 0.25, 0.6383]]}}, "values": {"volume_Å3_per_atom": 17.86, "density_g_per_cm3": 8.68, "formation_energy_eV_per_atom": -3.362, "cohesive_energy_eV_per_atom": 7.25, "band_gap_eV": 1.54, "least_direct_gap_eV": 1.54, "magnetic_order": "none"}, "measured": ["Measured at 100 K: a = 3.958 Å and c = 6.747 Å (Koscielski et al., Inorganic Chemistry, 2012; COD 4329799). The relaxed volume is 1.4% larger. In the measured cell, the relaxed fractional coordinates put every atom within 0.01 Å of its measured place."], "notes_on_the_results": {"notes": ["Relaxed ThOS: space group P4/nmm, 6 atoms in the primitive cell, 17.86 Å³ per atom, 8.68 g/cm³", "Neighbours: Th has 4 O at 2.40 Å and 5 S (1 at 2.98 and 4 at 3.02 Å) [1 more S at 3.80 Å]. O has 4 Th at 2.40 Å. S has 5 Th (1 at 2.98 and 4 at 3.02 Å). The shortest Th–Th distance is 3.90 Å.", "Formation energy: −3.362 eV per atom, from fcc Th (space group Fm-3m), O₂ molecules and orthorhombic S₈ (space group Fddd).", "Magnetism: no moments survive from a start with parallel spins.", "Band gap (r²SCAN): 1.54 eV, direct, at Γ."]}, "run_times": {"this_calculation": ["VASP, r²SCAN single point, 2 runs (6 atoms): 58 s (192 k-points) and 85 s (75 k-points, spin-polarised, light settings) on 4 vCPUs (AMD EPYC).", "The learned potential PET-OMat, finite-difference Hessian to precondition DFT's relaxation (6 atoms): 11 s on 4 vCPUs (AMD EPYC).", "VASP, r²SCAN relaxation (6 atoms, 75 k-points, 4 steps): 2.4 min on 4 vCPUs (AMD EPYC).", "VASP, r²SCAN single point with band energies (6 atoms, 96 k-points, bands at 81 k-points): 95 s on 4 vCPUs (AMD EPYC).", "Together these used 26 vCPU-minutes."]}}